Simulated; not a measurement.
{"formula": "CaRh3B2", "space_group": "P6/mmm", "property": "plasma frequency and Fermi velocity", "method": {"name": "r²SCAN", "program": "The DFT code and BoltzTraP2 26.3.1", "known_error": "In our tests on 28 metals, its plasma frequencies missed the measured ones by 13% in the median and were mostly too high, most of all in the magnets Fe and FeSn, at 1.7 and 2.6 times the measured."}, "notes": ["BoltzTraP2 interpolated the bands from 1403 irreducible k-points. The sums over the Fermi surface are at 300 K, without spin–orbit coupling. The plasma frequency is Drude's, unscreened. All electrons are taken to have one mean free path λ, which isn't calculated. Correlations that make electrons heavier are left out."], "caution": "Some of these results are doubtful; see the notes after them.", "structure": {"cell": {"a": 5.56, "c": 2.914}, "sites": [["Ca", "1a", 0, 0, 0], ["Rh", "3g", 0.5, 0, 0.5], ["B", "2c", "1/3", "2/3", 0]], "relaxed_in": "r²SCAN", "starting_structure": "a measured one from the Crystallography Open Database"}, "values": {"plasma_frequency_eV": 3.82, "rms_fermi_velocity_1e5_m_per_s": 6.49, "resistivity_times_mean_free_path_1e-16_ohm_m2": 22.7, "lowest_plasma_frequency_eV": 3.42, "highest_plasma_frequency_eV": 4.51, "resistivity_times_mean_free_path_along_best_axis_1e-16_ohm_m2": 16.6, "resistivity_times_mean_free_path_along_worst_axis_1e-16_ohm_m2": 27.7}, "ground_state": {"method": "r²SCAN", "program": "dft", "energy_above_hull_meV_per_atom": 0, "magnetic_order": "none"}, "notes_on_the_results": {"notes": ["The plasma frequency is 3.42 eV in the ab plane and 4.51 along c, with a root mean square of 3.82.", "The resistivity times λ is 27.7 × 10⁻¹⁶ Ω m² in the ab plane and 16.6 along c, with a harmonic mean of 22.7.", "These figures aren't quite converged: between the two densest k-meshes that were used, the lowest, the middle and the highest plasma frequency differ by 0.03, 0.03 and 0.40 eV, and their root mean square by 4%."]}, "run_times": {"this_property": ["r²SCAN single point with band energies, 5 runs (6 atoms, 686 k-points): from 5 s (bands at 108 k-points) to 13 s (bands at 228 k-points) on 4 vCPUs, summing to 40 s.", "r²SCAN single point with band energies, 2 runs (6 atoms, 686 k-points): 5 s (bands at 528 k-points) and 11 s (bands at 1,403 k-points) on 16 vCPUs (AMD EPYC).", "BoltzTraP2, band interpolation and Boltzmann transport, 4 runs (6 atoms, 3 bands): from 6 s (108 irreducible k-points) to 16 s (1,403 irreducible k-points) on 4 vCPUs (Intel Xeon), summing to 35 s.", "Together these used 9.3 vCPU-minutes."]}}